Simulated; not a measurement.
{"formula": "Na2AsBr5", "space_group": "C2", "property": "band gap", "method": {"name": "HSE06, without phonons or spin–orbit coupling, but for the values that name the coupling", "program": "dft", "known_error": "In our tests on 150 semiconductors to which it gave 1 to 4 eV, HSE06 missed the measured gap by 0.3 eV on average, and was up to about 1 eV too narrow in ionic ones."}, "notes": ["HSE06's band edges were sought on its k-mesh, at points where the ground state's bands lie at or near their edges, and where its own levels pointed to a narrower gap. So a place that symmetry doesn't fix is usually taken from those bands, and is only rough.", "In our tests on 16 gaps under 4 eV, HSE06 with the coupling was 0.2 eV narrower than measured on average, and it can be 1 eV narrower in an ionic crystal.", "Coordinates of k are in the reciprocal axes of the conventional cell."], "values": {"band_gap_eV": 2.46, "gap_type": "indirect", "valence_top_at": "near k = (0.04, 0.46, −0.52)", "conduction_bottom_at": "near k = (0, 0.51, 0)", "least_direct_gap_eV": 2.51, "least_direct_gap_at": "near k = (0, 0.5, 0.5)", "band_gap_with_spin_orbit_eV": 2.4}, "structure": {"cell": {"a": 12.916, "b": 5.794, "c": 8.811, "beta": 132.97}, "sites": [["Na", "4c", 0.1928, 0, 0.782], ["As", "2a", 0, 0.0206, 0], ["Br", "2a", 0, 0.4391, 0], ["Br", "4c", 0.0837, 0.9727, 0.3653], ["Br", "4c", 0.2703, 0.9986, 0.1833]], "relaxed_in": "r²SCAN+rVV10", "starting_structure": "a calculated one from the Alexandria database"}, "ground_state": {"method": "r²SCAN+rVV10", "program": "dft", "energy_above_hull_meV_per_atom": 76, "band_gap_eV": 1.96, "magnetic_order": "none"}, "notes_on_the_results": {"notes": ["The gap with spin–orbit coupling is HSE06's, less the 0.06 eV that the coupling takes from the gap in r²SCAN on this structure."]}, "run_times": {"this_property": ["HSE06 single point with band energies (8 atoms, 45 k-points, bands at 9 k-points): 22 s on 16 vCPUs (Intel Xeon).", "r²SCAN single point, 2 runs (8 atoms): 14 s (45 k-points) and 27 s (180 k-points) on 4 vCPUs (Intel Xeon).", "r²SCAN single point with band energies, 3 runs (8 atoms, 45 k-points): from 10 s (bands at 45 k-points) to 27 s (bands at 108 k-points) on 4 vCPUs, summing to 61 s.", "r²SCAN+SOC single point with band energies (8 atoms, 45 k-points, with a search for the band edges over many further k-points): 31 s on 16 vCPUs (Intel Xeon).", "Together these used 21 vCPU-minutes.", "Of these, the runs added for a study of the band edges with spin–orbit coupling (methods run: r²SCAN, r²SCAN+SOC) used 15 vCPU-minutes.", "A calculation may also rest on runs that weren't added for it."]}}